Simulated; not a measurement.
{"formula": "Ca3Sn4Te8", "space_group": "C2/m", "property": "Mössbauer parameters", "of": {"nucleus": "119Sn"}, "method": {"name": "r²SCAN+rVV10", "program": "dft", "known_error": "In our tests its isomer shifts missed 27 measured ones by 0.12 mm/s on average, and its splittings were typically a quarter off, and too large for tin(II)."}, "notes": ["The parameters are for atoms at rest. Velocities are for the γ ray of 23.87 keV. The splitting has the sign of eQVzz, for the excited level's tabulated quadrupole moment Q of −132 mb (Stone, IAEA, INDC(NDS)-0833, 2021). A site's number counts its element's sites in the structure's order.", "The isomer shift is against CaSnO₃ or SnO₂, from the density at the nucleus by a straight line that is fitted to the measured shifts of 27 sites. How well it ranks similar crystals hasn't been tested.", "Spin–orbit coupling is left out, which can move the gradients at and beside Sn and Te. In our tests it moved some heavy elements' by next to nothing, and Bi's in Bi₂Se₃ by over half.", "Where the asymmetry is near 1, the signs and Vzz's axis say little."], "values": {"sites": {"Sn1": {"isomer_shift_mm_per_s": 3.72, "quadrupole_splitting_mm_per_s": 0.13, "Vzz_1e21_V_per_m2": -1.41, "asymmetry": 0.86, "Vzz_axis": "at 27° to its shortest bond (to Te)"}, "Sn2": {"isomer_shift_mm_per_s": 2.22, "quadrupole_splitting_mm_per_s": 0.16, "Vzz_1e21_V_per_m2": -1.78, "asymmetry": 0.66, "Vzz_axis": "at 15° to its shortest bond (to Te)"}, "Sn3": {"isomer_shift_mm_per_s": 3.35, "quadrupole_splitting_mm_per_s": -0.23, "Vzz_1e21_V_per_m2": 2.57, "asymmetry": 0.75, "Vzz_axis": "at 86° to its shortest bond (to Te)"}}, "mean_isomer_shift_mm_per_s": 3.16}, "structure": {"cell": {"a": 12.532, "b": 12.56, "c": 8.83, "beta": 134.39}, "sites": [["Ca", "2a", 0, 0, 0], ["Ca", "4e", 0.25, 0.25, 0], ["Sn", "2b", 0, 0.5, 0], ["Sn", "2d", 0, 0.5, 0.5], ["Sn", "4f", 0.25, 0.25, 0.5], ["Te", "4g", 0, 0.2499, 0], ["Te", "4h", 0, 0.2563, 0.5], ["Te", "4i", 0.2549, 0, 0.5005], ["Te", "4i", 0.2598, 0, 0.02]], "relaxed_in": "r²SCAN+rVV10", "starting_structure": "a calculated one from the Alexandria database"}, "ground_state": {"method": "r²SCAN+rVV10", "program": "dft", "energy_above_hull_meV_per_atom": 58, "magnetic_order": "none"}, "notes_on_the_results": {"notes": ["By Löwdin's projections, Sn1's valence shell holds 1.90 s and 1.84 p electrons, of which the p orbital along the axis of Vzz holds 0.62 electrons, and the two across it 0.61 each on average; Sn2's valence shell holds 1.54 s and 2.15 p electrons, of which the p orbital along the axis of Vzz holds 0.72 electrons, and the two across it 0.71 each on average; Sn3's valence shell holds 1.83 s and 1.98 p electrons, of which the p orbital along the axis of Vzz holds 0.64 electrons, and the two across it 0.67 each on average. These counts move charge from anions to cations, so they compare only between sites with like neighbours, and to about 0.03 electron. In our tests an imbalance of under 0.2 electron followed the gradient poorly. In a few test crystals an s electron was worth about +3.6 mm/s of shift, and a p electron −0.4."]}, "run_times": {"this_property": ["r²SCAN+rVV10 single point with electric field gradients, 2 runs (15 atoms): 32 s (392 k-points) and 35 s (192 k-points) on 16 vCPUs.", "r²SCAN+rVV10 single point (15 atoms, 192 k-points): 54 s on 16 vCPUs (AMD EPYC).", "Together these used 32 vCPU-minutes."]}}